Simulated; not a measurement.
{"step": "HCOOH* → CHOH* + O*", "covered_by": "acac*, 3 in the cell, or 1.9 a nm²", "abbreviations": {"acac": "acetylacetonate, C5H7O2"}, "face": "Rh(111)", "about": "Part of a network of reactions for the thermal atomic layer deposition of Rh on itself. The slab was cut from the crystal at rev-vdW-DF2's lattice (a = 3.811 Å), and is 6.6 Å thick, with its lowest 50% of atoms held. In rev-vdW-DF2's tests of this slab with Cl, CO and an adatom, a finer k-mesh than the energies' moved an energy of adsorption by up to 0.01 eV (0.6%), a wider cell (where the site was the same) by 0.04 eV (2.1%), and more held layers by 0.06 eV (3.0%), where the percentages are of those energies' mean size. The clean slab has no moment in rev-vdW-DF2, but r²SCAN+rVV10 has a magnetic state that is 3 meV an atom lower, which isn't used.", "method": "Plane-wave PAW DFT in our DFT code. rev-vdW-DF2 made the structures and vibrations, from starts that learned potentials proposed, and r²SCAN+rVV10, optB88-vdW and RPBE are single points on those structures. optB88-vdW is close kin to rev-vdW-DF2, so their agreement shows little. RPBE has no dispersion, so it binds large fragments too weakly, to the slab and to each other. A star marks what is adsorbed. Energies are electronic, with no zero-point energy unless they say so. PET-MAD ran with D3 dispersion. The slab is Rh100, with its lowest 50 atoms held, in a cell of 1.57 nm² by 25 Å, with a dipole correction. Its k-mesh is 2×2 shifted for structures and 3×3 for energies, which are extrapolated from a Gaussian smearing of 0.2 eV. Each energy had a search for lower electronic states. rev-vdW-DF2's also tested for a magnet, and the other methods have spin only where it found one. In a bond or a structure the slab's atoms are marked (s) and the layer's (l), and z is from the slab's highest atom under the layer alone. Atoms count as bonded within 1.22 times the sum of their covalent radii plus 0.1 Å, and hollows of different stacking aren't told apart. Wavenumbers are with the slab held still, so by the reduced mass the stretch of a bond to one of its atoms is too low, by up to about half where that atom is much the lighter. The layer is held still too, so the stretch of a heavy atom's bond to one of its light atoms can be several times too low. The layer's copies are spectators, and whatever the equation names is added to them. Every structure has that same count, which stay whole on the slab but are arranged anew, and its energy is taken against the layer alone, as its own search arranged it, which needn't be the lowest way. What is added can squeeze the spectators into the rest of a small cell, which can cost more than on a wide face at this coverage. Only a metal atom that is added, bare or in a complex, may bond to spectators, and not if one of its ligands is their like. Any other bond to one counts as another species, and so as another step. Whether such a layer would form, or last at a process's temperature, isn't tested here. Each reactant and product is at its lowest found, in a cell of its own with the whole layer.", "the_layer_alone_in_rev-vdW-DF2": {"copies_by_their_bonds": {"C to 1 Rh (×3); O to 1 Rh; O to 2 Rh": 3}}, "search": "The learned potential PET-MAD began 18 scans and 40 guesses with the bonds half made, tried tops in 64 further arrangements of the spectators, and refined the lowest. DFT tried 3 of its lowest paths, and a lower one may exist. Moves between sites, of the spectators too, are taken to be faster than the step.", "known_errors": ["Against 15 barriers of small molecules on Ru, Rh, Ir and NiAl, derived from measurements (three are those of functionals that match molecular beams, one of them RPBE), the mean absolute error was 0.41 eV (46% of the mean size) in rev-vdW-DF2, 0.50 (55%) in r²SCAN+rVV10, 0.35 (39%) in optB88-vdW and 0.16 (18%) in RPBE. On average rev-vdW-DF2 put the 7 from the gas 0.56 eV (77%) too low, the 5 splittings on the surface 0.29 eV (31%) too low and the 3 recombinations 0.28 eV (22%) too high. In rev-vdW-DF2, 29 differences between them of over 0.2 eV (0.87 on average) were 58% off, and 86% had the right sign. So rev-vdW-DF2 missed our pass mark (0.2 eV and 25%, with differences under 50% off and 85% right in sign). RPBE met it. Trends between faces are barely tested. No measured case had a halogen, a precursor or a large ligand, or was on Mo or a silicide.", "That check is of clean faces. Among spectators only two values were checked, water's binding among O on Ru and CO's barrier to burning among O on Rh (with 0.44 of a layer, against the measured 0.5), and the mean absolute error was 0.18 eV (20% of the mean size) in rev-vdW-DF2, 0.33 (37%) in r²SCAN+rVV10, 0.18 (21%) in optB88-vdW and 0.27 (30%) in RPBE. These are too few for a pass.", "A lower arrangement may exist. A fragment that is no step's reactant has seldom had such a start.", "Of 161 random states and tops on covered faces, a search twice as long from another seed found one lower by over 0.1 eV for 29 (18%), by 1.12 eV at most, and only a higher one for 25. It found one for 1 of the 2 that had none.", "In 14 random cases with no spin in the narrower cells, VASP's r²SCAN+rVV10 gave the saddles' heights over their two ends within 0.008 eV of this program's on average (1.0% of their mean size), and 0.04 eV at worst."], "outcome": "The top is a saddle that was converged on DFT's forces, with a negative curvature along its mode. DFT relaxations from its two sides gave the structures before and after it. Those could stop at 0.05 eV/Å, so either may be a shelf and no true minimum.", "top_above_the_reactants_eV": {"covered": {"rev-vdW-DF2": 1.11, "r²SCAN+rVV10": 1.13, "optB88-vdW": 1.14, "RPBE": 1.43, "range": "0.32 eV, 27% of their mean size (0.03 eV without RPBE)"}}, "top_above_the_free_molecule_eV": {"covered": {"rev-vdW-DF2": 0.31, "r²SCAN+rVV10": 0.12, "optB88-vdW": 0.26, "RPBE": 1.5, "range": "1.38 eV, 252% of their mean size (0.19 eV without RPBE)", "signs": "agree"}, "clean": {"rev-vdW-DF2": 0.29, "r²SCAN+rVV10": 0.11, "optB88-vdW": 0.27, "RPBE": 1.21}}, "top_above_the_products_eV": {"covered": {"rev-vdW-DF2": 0.91, "r²SCAN+rVV10": 1.01, "optB88-vdW": 0.88, "RPBE": 0.85, "range": "0.16 eV, 18% of their mean size (0.13 eV without RPBE)"}, "clean": {"rev-vdW-DF2": 0.84, "r²SCAN+rVV10": 0.92, "optB88-vdW": 0.81, "RPBE": 0.82}}, "reaction_energy_eV": {"covered": {"rev-vdW-DF2": 0.2, "r²SCAN+rVV10": 0.12, "optB88-vdW": 0.26, "RPBE": 0.58, "range": "0.46 eV, 159% of their mean size (0.14 eV without RPBE)", "signs": "agree"}}, "rise_of_the_top_from_the_clean_face_eV": {"rev-vdW-DF2": 0.02, "r²SCAN+rVV10": 0.01, "optB88-vdW": -0.01, "RPBE": 0.3, "range": "0.31 eV, of values near zero (0.03 eV without RPBE)", "signs": "too near zero to tell"}, "rates": {"about": "By transition-state theory, at kT/h over the highest in free energy of the top and the two sides, with no tunnelling, diffusion or count of equivalent paths. Where two fragments meet, a constant is per site, and is to be multiplied by both coverages. The adsorbate's atoms vibrate harmonically on a rigid slab, with imaginary modes and those under 50 cm⁻¹ raised to that, which understates the entropy of what is loosely bound. They leave out the layer's own vibrations and the entropy of its arrangements.", "°C": [200, 300, 400], "forward": {"rev-vdW-DF2_zero_point_change_to_the_top_eV": -0.06, "rev-vdW-DF2_prefactor_over_the_top_at_300_°C_per_s": "1.5e+12", "log10_rate_constant_per_s": {"rev-vdW-DF2": [0.9, 2.9, 4.3], "r²SCAN+rVV10": [0.7, 2.7, 4.2], "optB88-vdW": [0.6, 2.6, 4.1], "RPBE": [-2.5, 0.1, 2.0], "range": [3.4, 2.8, 2.3], "range_without_RPBE": [0.3, 0.3, 0.2]}}, "backward": {"rev-vdW-DF2_zero_point_change_to_the_top_eV": 0.01, "rev-vdW-DF2_prefactor_over_the_top_at_300_°C_per_s": "2.8e+13", "log10_rate_constant_per_s": {"rev-vdW-DF2": [3.5, 5.3, 6.6], "r²SCAN+rVV10": [2.5, 4.5, 5.9], "optB88-vdW": [3.8, 5.6, 6.8], "RPBE": [4.3, 5.9, 7.1], "range": [1.8, 1.4, 1.2], "range_without_RPBE": [1.3, 1.1, 0.9]}}, "from_the_gas": {"about": "Of an ideal gas that is trapped at every collision, and then either leaves or takes this step, on 15 sites a nm². It assumes a free way to where the path begins, which may be a ready hole in the layer, so the real chance may be orders of magnitude lower.", "collisions_per_site_and_s_at_10_Pa": [12000.0, 11000.0, 10000.0], "log10_chance_per_collision_if_the_way_in_is_free": {"rev-vdW-DF2": [-7.8, -7.2, -6.7], "r²SCAN+rVV10": [-5.8, -5.5, -5.3], "optB88-vdW": [-7.2, -6.7, -6.3], "RPBE": [-20.5, -17.6, -15.6], "range": [14.7, 12.1, 10.3], "range_without_RPBE": [2.0, 1.7, 1.4]}}}, "in_rev-vdW-DF2": {"apart": {"HCOOH*": "O to 1 Rh", "CHOH*": "C to 2 Rh; O to 1 Rh", "O*": "O to 3 Rh"}, "along_the_path": {"before": {"eV_against_the_top_on_the_structures_mesh": -0.72, "parting_O1–C2_Å": 1.37, "bonded": "O to 2 Rh; C to 1 Rh"}, "top": {"eV_against_the_top_on_the_structures_mesh": 0.0, "parting_O1–C2_Å": 2.05, "bonded": "O to 2 Rh; C to 1 Rh"}, "after": {"eV_against_the_top_on_the_structures_mesh": -0.95, "parting_O1–C2_Å": 3.1, "bonded": "O to 3 Rh; C to 1 Rh"}}, "at_the_top": {"bonds_to_the_slab_Å": {"O1–Rh(s)": [2.0, 2.01], "C2–Rh(s)": [1.95]}, "own_bonds_Å": {"C2–H3": 1.1, "C2–O4": 1.32, "O4–H5": 1.0}, "bader_charge_e": -0.59, "bader_charges_e": {"O1": -0.76, "C2": 0.64, "H3": 0.08, "O4": -1.08, "H5": 0.54}, "work_function_eV": {"the_layer_alone": 4.37, "with_it": 4.42}, "wavenumbers_cm-1": "366i 101 123 241 289 359 468 532 590 909 1143 1217 1345 3000 3183", "to_the_nearest_spectators_Å": ["H5–H(l) 2.36", "O1–H(l) 2.85", "C2–O(l) 3.33"], "structure_Å": "O1 0.00 0.00 1.36; C2 0.01 1.99 1.84; H3 -0.92 1.87 2.41; O4 1.04 2.13 2.67; H5 1.84 2.31 2.11; Rh(s) -1.32 0.15 -0.13; Rh(s) 1.35 0.16 -0.12; Rh(s) 0.02 2.49 -0.04; H(l) 3.98 2.06 3.08; H(l) -2.43 -0.47 2.78; O(l) -1.21 5.09 1.92"}}, "notes": ["Some of the clean face's values are from a cell of another width."], "run_times": ["a search for a fragment's layers with the learned potential PET-MAD (226 atoms): 5,466 s on 16 vCPUs (AMD EPYC).", "anneals by molecular dynamics, and relaxations with a learned potential, and not DFT (142 atoms): 129 s on one shared H100.", "relaxations with a learned potential, and not DFT (142 atoms): 2 s on one shared H100.", "rev-vdW-DF2 relaxation of a slab in our DFT code, 4 runs (142 atoms): 173 to 250 s each on 16 vCPUs (AMD EPYC).", "a run of our DFT code that needed more memory (142 atoms): 953 s on 16 vCPUs (AMD EPYC).", "rev-vdW-DF2 single point on a slab in our DFT code, with a search for lower electronic states (142 atoms): 484 s on 32 vCPUs (AMD EPYC).", "a search for a fragment's poses with the learned potential PET-MAD (105 atoms): 525 s on 16 vCPUs (AMD EPYC).", "a search for a step's saddles with the learned potential PET-MAD, 2 runs (105 to 147 atoms): 1,061 to 1,933 s each on 16 vCPUs (AMD EPYC, Intel Xeon).", "a search for a fragment's poses among spectators with the learned potential PET-MAD (147 atoms): 821 s on 16 vCPUs (AMD EPYC).", "rev-vdW-DF2 search for a saddle and its ends in our DFT code, with the learned potential PET-MAD choosing the steps (147 atoms): 5,972 s on 16 vCPUs (Intel Xeon).", "rev-vdW-DF2 single point on a slab in our DFT code, with a search for lower electronic states, 3 runs (142 to 147 atoms): 87 to 2,897 s each on 16 vCPUs (AMD EPYC, Intel Xeon).", "r²SCAN+rVV10 single point on a slab in our DFT code, with a search for lower electronic states, 2 runs (142 to 147 atoms): 516 to 589 s each on 16 vCPUs (AMD EPYC, Intel Xeon).", "optB88-vdW single point on a slab in our DFT code, with a search for lower electronic states, 2 runs (142 to 147 atoms): 121 to 153 s each on 16 vCPUs (AMD EPYC).", "RPBE single point on a slab in our DFT code, with a search for lower electronic states, 2 runs (142 to 147 atoms): 98 to 143 s each on 16 vCPUs (AMD EPYC).", "rev-vdW-DF2 force constants of an adsorbate by finite differences in our DFT code (147 atoms): 1,861 s on 16 vCPUs (Intel Xeon)."]}